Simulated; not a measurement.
{"formula": "TlBaVO4", "space_group": "Pnma", "property": "electric field gradients and quadrupole couplings", "method": {"name": "r²SCAN", "program": "dft", "known_error": "In our tests on 74 crystals, 83 quadrupole couplings of various elements lay typically 10% from the measured ones, and within 25% four times in five, though small ones can be far off."}, "notes": ["The gradients are for atoms at rest. Vzz is the tensor's principal value of largest size. A coupling is the size of eQVzz/h, for the isotope's tabulated quadrupole moment Q (Stone, IAEA, INDC(NDS)-0833, 2021). A site's number counts its element's sites in the structure's order.", "Spin–orbit coupling is left out, which can move the gradients at and beside Tl. In our tests it moved some heavy elements' by next to nothing, and Bi's in Bi₂Se₃ by over half.", "We haven't compared a gradient at Tl with measurement, so the known error doesn't cover it.", "The remaining notes are on the crystal's structure and ground state.", "In our tests on thirteen oxides of pentavalent V, the gap in r²SCAN was from 13% narrower than the measured one to 30% wider, and more often wider.", "With spin–orbit coupling a gap in r²SCAN is usually too narrow, so it needn't be nearer the real one than the gap without."], "structure": {"cell": {"a": 7.926, "b": 5.897, "c": 10.452}, "sites": [["Tl", "4c", 0.171, 0.25, 0.0723], ["Ba", "4c", 0.496, 0.25, 0.7961], ["V", "4c", 0.2201, 0.25, 0.4201], ["O", "4c", 0.0049, 0.25, 0.4269], ["O", "4c", 0.2928, 0.25, 0.5751], ["O", "8d", 0.2143, 0.5073, 0.8448]], "relaxed_in": "r²SCAN", "starting_structure": "a measured one from the Crystallography Open Database"}, "values": {"sites": {"Tl": {"Vzz_1e21_V_per_m2": -3.62, "asymmetry": 0.29}, "Ba": {"Vzz_1e21_V_per_m2": -14.1, "asymmetry": 0.6, "isotope": "137Ba", "quadrupole_coupling_size_MHz": 80.5, "highest_NQR_line_MHz": 42.6}, "V": {"Vzz_1e21_V_per_m2": -1.78, "asymmetry": 0.55, "Vzz_axis": "along b", "isotope": "51V", "quadrupole_coupling_size_MHz": 2.23, "highest_NQR_line_MHz": 0.463}, "O1": {"Vzz_1e21_V_per_m2": 1.92, "asymmetry": 0.27, "isotope": "17O", "quadrupole_coupling_size_MHz": 1.19, "highest_NQR_line_MHz": 0.351}, "O2": {"Vzz_1e21_V_per_m2": -1.08, "asymmetry": 0.56, "isotope": "17O", "quadrupole_coupling_size_MHz": 0.671, "highest_NQR_line_MHz": 0.191}, "O3": {"Vzz_1e21_V_per_m2": -1.21, "asymmetry": 0.47, "isotope": "17O", "quadrupole_coupling_size_MHz": 0.749, "highest_NQR_line_MHz": 0.216}}}, "ground_state": {"method": "r²SCAN", "program": "dft", "energy_above_hull_meV_per_atom": 0, "magnetic_order": "none"}, "notes_on_the_results": {"notes": ["By Löwdin's projections, V's d orbitals hold 3.32 electrons, and dxy + dx²−y² − (dxz + dyz)/2 − dz² is −0.01, with z along the axis of Vzz. These counts move charge from anions to cations, so they compare only between sites with like neighbours, and to about 0.03 electron. A positive imbalance makes Vzz more positive, but uneven p orbitals, which aren't counted, often outweigh it."]}, "run_times": {"this_property": ["r²SCAN single point with electric field gradients (28 atoms, 80 k-points): 13 s on 16 vCPUs (AMD EPYC).", "r²SCAN single point (28 atoms, 80 k-points): 18 s on 16 vCPUs (AMD EPYC).", "Together these used 8.3 vCPU-minutes."]}}